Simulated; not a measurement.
{"subject": "A step of wet etching: the P–O bond of PO(OH)₂–OSi(OH)₃, attacked in water by H₃PO₄, with 3 further water molecules", "context": "The cluster is a free molecule that stands for one site of phosphosilicate glass, with no lattice to hold it. The etchant is met in hot phosphoric acid. Clusters and etchants are crossed systematically, so this needn't be a workable etch, and one step's rate isn't a film's etch rate.", "cluster_smiles": "O=[P:1](O)(O)[O:2][Si](O)(O)O", "etchant_smiles": "[OH:3]P(O)(O)=O", "numbered_atoms": "1 is the centre, 2 leaves it, and 3 or an atom like it attacks. Protons on N, O, S and halogens are free to move, so the names are of the starting forms.", "total_charge": 0, "method": {"search": "A learned potential (OrbMol-v2), with a correction for the solvent that we fitted to DFT, searched at random for the complexes, intermediates and saddles, with protons passing directly or by way of the other molecules. It kept only paths on which the named etchant breaks the named bond, though a water may bind the centre too, and which leave the cluster's other bonds whole. So an attack by another of the molecules, on another bond or on a capping group may be faster. Most of that search ran on a quicker network that we taught to copy the potential, which then refined the lowest. All structures are closed shells, so no path by way of radicals, or of the solid's own electrons and holes, was searched.", "structures_and_vibrations": "B3LYP-D4 in PySCF, in a C-PCM continuum of water with SMD's radii (but at least 2 Å for metals), then converged the lowest candidates, followed each saddle downhill to both its ends by relaxations in short steps, and gave the vibrations, by differences of its forces. Its basis is def2-SVP on H to F, and def2-TZVP on heavier atoms without the main groups' f functions, with diffuse functions on N, chalcogens and halogens. Every structure, vibration and energy here is from DFT or beyond. ", "energies": "Final energies are single points by PySCF, in the def2-TZVPD basis with density fitting, in SMD's continuum of water at 25 °C, with SMD18's radii for Br and I and at least 2 Å for each metal. Elements past Kr have def2's scalar-relativistic core potentials, and there is no other relativity, no spin–orbit coupling and no counterpoise correction. The second continuum is C-PCM, with 1.2 times the van der Waals radii (1.32 Å for H, and at least 2.4 Å for metals) and no surface tensions. The values in a vacuum are on the same structures. There most ions with two or more negative charges don't bind their last electrons, which only the basis holds in. CCSD(T) is a composite estimate of its basis limit in a vacuum, with ωB97M-V's solvation energy added: Hartree–Fock in quadruple zeta, MP2's correlation extrapolated from triple and quadruple zeta (both by PySCF), and Psi4's DLPNO-CCSD(T) less its local MP2 in triple zeta, with its normal cut-offs, but for a tight one on pairs and looser ones on triples. The bases are jun-cc-pV(n+d)Z for H, B to F and Al to Cl, cc-pwCVnZ for the d block, and aug-cc-pwCVnZ less its highest diffuse shell for the heavier p block, with core potentials from Cu on. The d block's outer cores and the heavier p block's d shells are correlated, and other cores are frozen. On 14 small reactions of ours, the local approximation was 0.014 eV (0.6% of their mean size) from canonical CCSD(T) on average, and at most 0.04 eV (3%), and bound every complex a little too weakly.", "charges_and_bond_orders": "Charges, Wiberg's bond orders (both in intrinsic atomic orbitals) and frontier levels are ωB97M-V's in SMD. Atoms are numbered by their lines in that point's own structure, and angles are in degrees.", "free_energies": "A free energy adds to each method's energy the zero-point and thermal terms of a rigid rotor and harmonic oscillator, with Grimme's free-rotor entropy for soft modes, at 1 mol/L. Each state is the lowest arrangement that was found for it, with no symmetry number or entropy of conformers, so values are for one bond. Changes of conformer and of hydrogen bonds, the moves of protons away from an intermediate's centre or within the reactants' and products' complexes, and a metal's uptake of water are all taken to be fast.", "barriers_and_rates": "The barrier is the largest rise in free energy along the path, from the separate reactants, their complex, or any intermediate that is reached before that rise's top. B3LYP-D4, with estimated thermal terms, judges which minima off the path are so reached. But where such a minimum seemed deep enough to raise the barrier, and its way in lay within about 30 kJ/mol of that top, ωB97M-V at 25 °C settles it for all methods. Every method's barrier is along the path that is lowest by ωB97M-V, which needn't be its own lowest. Rates are Eyring's, with no tunnelling or recrossing. The continuum is that of pure water at 25 °C at every temperature, which is a rough stand-in for a hot or concentrated bath, and its own entropy is counted in the energy. Bringing molecules together costs a gas's entropy here, so a barrier from the separate reactants probably grows too fast with temperature, by roughly 15 kJ/mol in 100 K, and these rates give no reliable activation energy."}, "known_errors": "These calculations missed their check against measurements, in every method. On 31 measured rates of molecules in water, ωB97M-V's barriers are 13 kJ/mol (17%) off on average, which is over a hundredfold in rate. It orders 49 of 53 clearly different pairs of molecules' rates rightly, but its differences are about as far off as the measured ones are large. Against 19 etch rates of Si, Ge and their compounds, each taken as one site's barrier, it's 27 kJ/mol (30%) off, and orders only 16 of 21 clear pairs rightly, so it doesn't predict selectivities. Its 22 activation energies are 30 kJ/mol (51%) too low on average. No molecule tested an oxidation, fluoride's attack on Si, or any bond of Si or Ge but Si–O, and nothing tested HfO₂, ZrO₂, a low-k film or any III–V compound but AlN. For 11 hydrolyses on phosphorus, ωB97M-V's barriers are 12 kJ/mol (12%) off on average. In our own tests, three new searches in place of the one, with an earlier and less thorough way of following them up, moved 102 barriers by 4 kJ/mol (6%) on average, 13 of them by over 10, and by at most 26. Converging and vibrating the structures again in a triple-zeta basis on every atom moved 21 smaller cases' barriers by 1.2 kJ/mol (1.4%) on average, and by at most 4. The forces leave out the grid's response. Adding it, on a finer grid, moved 34 structures' free energies by 0.3 kJ/mol on average (0.4% of a typical barrier), and by at most 3.", "separate_reactants": {"about": "The zero of every level is the cluster alone at 1 mol/L, and the etchant together with its waters at 1 mol/L, each in the continuum.", "cluster": {"centre": "P2", "centre's_charge": 2.28, "centre's_neighbours": [{"atoms": "P2–O5", "group": "O(Si), which leaves", "length_ang": 1.571, "bond_order": 0.75, "charge": -0.98, "hydrogen_bonds_accepted": 0}, {"atoms": "P2–O1", "group": "OH", "length_ang": 1.581, "bond_order": 0.79, "charge": -0.85, "hydrogen_bonds_accepted": 0, "angle_from_the_leaving_atom": 106}, {"atoms": "P2–O3", "group": "O", "length_ang": 1.468, "bond_order": 1.23, "charge": -1.06, "hydrogen_bonds_accepted": 0, "angle_from_the_leaving_atom": 115}, {"atoms": "P2–O4", "group": "OH", "length_ang": 1.585, "bond_order": 0.77, "charge": -0.85, "hydrogen_bonds_accepted": 0, "angle_from_the_leaving_atom": 101}], "highest_filled_eV": -11.441, "lowest_empty_eV": 0.511}, "etchant_with_its_waters": {"molecules": "H₃PO₄ + 3 H₂O", "highest_filled_eV": -11.023, "imaginary_modes_counted_as_real_per_cm": ["14i"]}}, "mechanism": "direct: no adduct of the new group was found to lie on the path", "lowest_path_found": [{"point": "the reactants' complex", "molecules": "SiH₄PO₇⁻ + H₃PO₄ + H₃O⁺ + 2 H₂O", "free_energy_at_25_C_kJ_per_mol": {"ωB97M-V": -8.0, "PBE0-D3(BJ)": -23.7, "r²SCAN-D4": -26.4, "LC-ωPBE-D3(BJ)": -12.4}, "energy_without_thermal_terms_by_ωB97M-V_kJ_per_mol": -82.7, "centre": "P2", "centre's_charge": 2.26, "centre's_neighbours": [{"atoms": "P2–O5", "group": "O(Si), which leaves", "length_ang": 1.59, "bond_order": 0.72, "charge": -0.98, "hydrogen_bonds_accepted": 0}, {"atoms": "P2–O1", "group": "OH", "length_ang": 1.592, "bond_order": 0.77, "charge": -0.85, "hydrogen_bonds_accepted": 0, "angle_from_the_leaving_atom": 104}, {"atoms": "P2–O3", "group": "O", "length_ang": 1.51, "bond_order": 1.02, "charge": -1.01, "hydrogen_bonds_accepted": 2, "angle_from_the_leaving_atom": 108}, {"atoms": "P2–O4", "group": "O", "length_ang": 1.502, "bond_order": 1.04, "charge": -1.02, "hydrogen_bonds_accepted": 1, "angle_from_the_leaving_atom": 111}]}, {"point": "saddle 1", "what": "Between the two ends of its descents, P2–O13 forms, P2–O5 breaks and H26 moves from O13 to O15.", "unstable_mode_per_cm": "173i", "that_mode_mostly_changes": ["O15–H26", "O13–H26"], "free_energy_at_25_C_kJ_per_mol": {"ωB97M-V": 145.0, "PBE0-D3(BJ)": 130.7, "r²SCAN-D4": 120.0, "LC-ωPBE-D3(BJ)": 146.9, "ωB97M-V in C-PCM": 162.5}, "energy_without_thermal_terms_by_ωB97M-V_kJ_per_mol": 92.5, "centre": "P2", "centre's_charge": 2.15, "centre's_neighbours": [{"atoms": "P2–O5", "group": "OH(Si), which leaves", "length_ang": 4.374, "bond_order": 0, "charge": -0.92, "hydrogen_bonds_accepted": 0}, {"atoms": "P2–O1", "group": "O", "length_ang": 1.5, "bond_order": 1.09, "charge": -0.99, "hydrogen_bonds_accepted": 2, "angle_from_the_leaving_atom": 80}, {"atoms": "P2–O3", "group": "O", "length_ang": 1.475, "bond_order": 1.24, "charge": -1.03, "hydrogen_bonds_accepted": 0, "angle_from_the_leaving_atom": 46}, {"atoms": "P2–O4", "group": "O", "length_ang": 1.49, "bond_order": 1.15, "charge": -1.02, "hydrogen_bonds_accepted": 1, "angle_from_the_leaving_atom": 161}, {"atoms": "P2–O13", "group": "OH(P)", "length_ang": 2.277, "bond_order": 0.15, "charge": -0.87, "hydrogen_bonds_accepted": 1, "angle_from_the_leaving_atom": 75}], "other_changing_bonds": [{"atoms": "O13–H26", "length_ang": 1.133, "bond_order": 0.49}, {"atoms": "O15–H26", "length_ang": 1.294, "bond_order": 0.33}]}, {"point": "the products' complex", "molecules": "H₄P₂O₇ + SiH₄O₄ + 3 H₂O", "free_energy_at_25_C_kJ_per_mol": {"ωB97M-V": 12.7, "PBE0-D3(BJ)": -2.8, "r²SCAN-D4": -3.6, "LC-ωPBE-D3(BJ)": 8.5, "ωB97M-V in C-PCM": 10.7}, "energy_without_thermal_terms_by_ωB97M-V_kJ_per_mol": -56.7, "centre": "P2", "centre's_charge": 2.27, "centre's_neighbours": [{"atoms": "P2–O5", "group": "OH(Si), which leaves", "length_ang": 4.027, "bond_order": 0, "charge": -0.9, "hydrogen_bonds_accepted": 1}, {"atoms": "P2–O1", "group": "OH", "length_ang": 1.548, "bond_order": 0.87, "charge": -0.88, "hydrogen_bonds_accepted": 0}, {"atoms": "P2–O3", "group": "OH", "length_ang": 1.554, "bond_order": 0.84, "charge": -0.86, "hydrogen_bonds_accepted": 0}, {"atoms": "P2–O4", "group": "O", "length_ang": 1.482, "bond_order": 1.15, "charge": -1.03, "hydrogen_bonds_accepted": 1}, {"atoms": "P2–O13", "group": "O(P)", "length_ang": 1.611, "bond_order": 0.68, "charge": -0.94, "hydrogen_bonds_accepted": 0}]}], "barrier": {"at_25_C_kJ_per_mol": {"ωB97M-V": 152.9, "PBE0-D3(BJ)": 154.4, "r²SCAN-D4": 146.4, "LC-ωPBE-D3(BJ)": 159.3, "ωB97M-V in C-PCM": 166.2}, "range_over_the_methods_kJ_per_mol": 19.8, "that_range_as_percent_of_ωB97M-V's_barrier": 13, "by_ωB97M-V_it_runs": "from the reactants' complex to saddle 1", "its_parts_by_ωB97M-V_kJ_per_mol": {"energy_in_a_vacuum": 263.8, "the_continuum": -88.6, "zero_point_energy": -14.6, "thermal_enthalpy": 3.9, "minus_T_times_entropy": -11.5}, "the_same_rise_by_the_structures'_B3LYP-D4_kJ_per_mol": 144.6}, "rates": [{"celsius": 25, "barrier_by_ωB97M-V_kJ_per_mol": 152.9, "log10_of_the_rate_per_second_with_1_mol_per_L_of_etchant": {"ωB97M-V": -14.0, "PBE0-D3(BJ)": -14.3, "r²SCAN-D4": -12.9, "LC-ωPBE-D3(BJ)": -15.1, "ωB97M-V in C-PCM": -16.3}, "log10_of_the_dilute_rate_constant_from_the_separate_reactants_by_ωB97M-V_L_per_mol_s": -12.6}, {"celsius": 80, "barrier_by_ωB97M-V_kJ_per_mol": 156.3, "log10_of_the_rate_per_second_with_1_mol_per_L_of_etchant": {"ωB97M-V": -10.3, "PBE0-D3(BJ)": -9.8, "r²SCAN-D4": -8.6, "LC-ωPBE-D3(BJ)": -10.5, "ωB97M-V in C-PCM": -12.9}}, {"celsius": 160, "barrier_by_ωB97M-V_kJ_per_mol": 173.1, "log10_of_the_rate_per_second_with_1_mol_per_L_of_etchant": {"ωB97M-V": -7.9, "PBE0-D3(BJ)": -6.2, "r²SCAN-D4": -4.9, "LC-ωPBE-D3(BJ)": -8.2, "ωB97M-V in C-PCM": -10.0}}], "another_path": {"mechanism": "dissociative: the bond breaks before the new group binds", "points": ["the reactants' complex", {"point": "held point 1", "what": "No lower saddle was found for this part, in which P2–O5 breaks, H24 moves from O12 to O5 and H29 moves from O4 to O16. In its place this is the structure relaxed with P2–O5 held apart, from which DFT falls to the bonded side when it's let go.", "force_left_on_that_bond_eV_per_ang": 0.11, "free_energy_at_25_C_kJ_per_mol": {"ωB97M-V": 154.3, "PBE0-D3(BJ)": 134.7, "r²SCAN-D4": 126.1, "LC-ωPBE-D3(BJ)": 160.7, "ωB97M-V in C-PCM": 163.0}, "energy_without_thermal_terms_by_ωB97M-V_kJ_per_mol": 78.6, "centre": "P2", "centre's_charge": 2.17, "centre's_neighbours": [{"atoms": "P2–O5", "group": "OH(Si), which leaves", "length_ang": 3.326, "bond_order": 0, "charge": -0.93, "hydrogen_bonds_accepted": 0}, {"atoms": "P2–O1", "group": "O", "length_ang": 1.49, "bond_order": 1.16, "charge": -0.97, "hydrogen_bonds_accepted": 2, "angle_from_the_leaving_atom": 85}, {"atoms": "P2–O3", "group": "O", "length_ang": 1.473, "bond_order": 1.28, "charge": -1.0, "hydrogen_bonds_accepted": 0, "angle_from_the_leaving_atom": 99}, {"atoms": "P2–O4", "group": "O", "length_ang": 1.487, "bond_order": 1.18, "charge": -0.97, "hydrogen_bonds_accepted": 1, "angle_from_the_leaving_atom": 86}]}, {"point": "intermediate 1", "what": "an intermediate with the bond broken and nothing in its place", "molecules": "SiH₄O₄ + H₃PO₄ + PO₃⁻ + H₃O⁺ + 2 H₂O", "free_energy_at_25_C_kJ_per_mol": {"ωB97M-V": 137.6, "PBE0-D3(BJ)": 122.8, "r²SCAN-D4": 112.1, "LC-ωPBE-D3(BJ)": 146.5, "ωB97M-V in C-PCM": 153.0}, "energy_without_thermal_terms_by_ωB97M-V_kJ_per_mol": 62.6, "centre": "P2", "centre's_charge": 2.17, "centre's_neighbours": [{"atoms": "P2–O5", "group": "OH(Si), which leaves", "length_ang": 3.588, "bond_order": 0, "charge": -0.9, "hydrogen_bonds_accepted": 1}, {"atoms": "P2–O1", "group": "O", "length_ang": 1.479, "bond_order": 1.22, "charge": -0.99, "hydrogen_bonds_accepted": 1, "angle_from_the_leaving_atom": 156}, {"atoms": "P2–O3", "group": "O", "length_ang": 1.482, "bond_order": 1.2, "charge": -0.99, "hydrogen_bonds_accepted": 1, "angle_from_the_leaving_atom": 43}, {"atoms": "P2–O4", "group": "O", "length_ang": 1.494, "bond_order": 1.12, "charge": -0.98, "hydrogen_bonds_accepted": 2, "angle_from_the_leaving_atom": 82}]}, {"point": "held point 2", "what": "No lower saddle was found for this part, in which P2–O13 forms and H26 moves from O13 to O17. In its place this is the structure relaxed with P2–O13 held apart, from which DFT falls to the bonded side when it's let go.", "force_left_on_that_bond_eV_per_ang": 0.12, "free_energy_at_25_C_kJ_per_mol": {"ωB97M-V": 140.6, "PBE0-D3(BJ)": 126.3, "r²SCAN-D4": 117.2, "LC-ωPBE-D3(BJ)": 149.8, "ωB97M-V in C-PCM": 149.4}, "energy_without_thermal_terms_by_ωB97M-V_kJ_per_mol": 71.6, "centre": "P2", "centre's_charge": 2.17, "centre's_neighbours": [{"atoms": "P2–O5", "group": "OH(Si), which leaves", "length_ang": 3.561, "bond_order": 0, "charge": -0.89, "hydrogen_bonds_accepted": 1}, {"atoms": "P2–O1", "group": "O", "length_ang": 1.477, "bond_order": 1.25, "charge": -0.98, "hydrogen_bonds_accepted": 1, "angle_from_the_leaving_atom": 150}, {"atoms": "P2–O3", "group": "O", "length_ang": 1.481, "bond_order": 1.23, "charge": -0.98, "hydrogen_bonds_accepted": 1, "angle_from_the_leaving_atom": 46}, {"atoms": "P2–O4", "group": "O", "length_ang": 1.491, "bond_order": 1.14, "charge": -0.97, "hydrogen_bonds_accepted": 2, "angle_from_the_leaving_atom": 79}, {"atoms": "P2–O13", "group": "OH(P)", "length_ang": 3.326, "bond_order": 0, "charge": -0.87, "hydrogen_bonds_accepted": 0, "angle_from_the_leaving_atom": 69}]}, "the products' complex"], "barrier_at_25_C_kJ_per_mol": {"ωB97M-V": 162.2, "PBE0-D3(BJ)": 158.4, "r²SCAN-D4": 152.5, "LC-ωPBE-D3(BJ)": 173.1, "ωB97M-V in C-PCM": 166.7}}, "net_reaction": {"about": "That bond's reaction with the neutral reagent, between separate molecules in the continuum with no explicit water, each at 1 mol/L but for water, which is pure. Against eight measured equilibria, ωB97M-V's net reactions are 28 kJ/mol (109%) too favourable for the four in which HF replaces a borate's OH, and 6 (47%) off on average for the rest.", "smiles": "O=P(O)(O)O + O=P(O)(O)O[Si](O)(O)O >> O=P(O)(O)OP(=O)(O)O + O[Si](O)(O)O", "free_energy_at_25_C_kJ_per_mol": {"ωB97M-V": 20.3, "PBE0-D3(BJ)": 19.0, "r²SCAN-D4": 18.6, "LC-ωPBE-D3(BJ)": 20.3, "CCSD(T)": 20.5, "ωB97M-V in C-PCM": 19.7}, "energy_without_thermal_terms_by_ωB97M-V_kJ_per_mol": 22.9}, "starts_in_the_search": 9867, "series": ["PO(OH)₂ bound to a bridge, in which what changes is the group that leaves", "PO(OH)₂–OSi(OH)₃ with each etchant"], "structures_ang": {"the separate cluster": ["O -0.582 2.115 -0.240", "P 0.172 1.199 -1.285", "O 1.062 1.993 -2.139", "O -0.923 0.339 -2.044", "O 0.894 0.078 -0.455", "Si 0.481 -0.945 0.788", "O 0.092 -2.417 0.239", "O -0.746 -0.121 1.479", "O 1.769 -1.212 1.728", "H -0.997 1.615 0.496", "H -1.496 0.835 -2.657", "H -0.673 -2.530 -0.346", "H -1.244 -0.471 2.234", "H 2.190 -0.479 2.203"], "the reactants' complex": ["O 2.362 -1.264 2.800", "P 1.243 -0.981 1.704", "O 1.778 -1.233 0.314", "O 0.036 -1.768 2.128", "O 0.969 0.579 1.837", "Si -0.191 1.750 1.769", "O -0.326 2.450 3.231", "O 0.280 2.903 0.708", "O -1.609 1.157 1.275", "O -0.316 -1.219 -3.023", "P -0.468 0.021 -2.066", "O -1.496 -0.227 -0.995", "O -0.829 1.181 -3.031", "O 0.936 0.376 -1.477", "O -0.909 3.402 -1.771", "O 0.587 -3.105 -1.330", "O -1.437 -2.495 0.232", "H 1.300 -0.260 -0.758", "H -0.867 -2.228 1.073", "H -0.452 1.903 4.021", "H 1.145 3.332 0.796", "H -1.628 0.658 0.415", "H 0.030 -2.025 -2.537", "H 3.224 -0.852 2.620", "H -0.899 2.098 -2.557", "H -0.508 3.245 -0.884", "H -1.815 3.700 -1.593", "H 1.032 -3.941 -1.537", "H 1.191 -2.585 -0.746", "H -1.582 -1.609 -0.252", "H -0.779 -2.965 -0.364"], "saddle 1": ["O 2.340 0.164 1.384", "P 2.419 -1.246 0.880", "O 2.885 -1.507 -0.495", "O 2.330 -2.337 1.891", "O 2.012 0.917 -2.899", "Si 1.268 1.793 -1.736", "O -0.078 0.949 -1.315", "O 2.216 2.118 -0.456", "O 0.788 3.200 -2.414", "O -0.227 0.318 2.271", "P -0.686 -1.089 1.743", "O -0.214 -2.210 2.739", "O 0.187 -1.283 0.436", "O -2.154 -1.154 1.564", "O -0.173 -3.137 -1.085", "O -2.358 2.222 -0.622", "O -3.709 0.694 0.766", "H -0.485 -3.932 -0.618", "H 2.901 1.175 -3.185", "H -4.404 0.294 0.213", "H 2.321 1.419 0.242", "H 0.438 3.899 -1.842", "H 0.742 0.486 2.113", "H 0.762 -2.406 2.642", "H 0.011 0.141 -0.767", "H -0.004 -2.167 -0.245", "H -3.089 -0.060 1.086", "H -2.084 2.991 -0.095", "H -1.517 1.759 -0.879", "H 0.689 -3.378 -1.468", "H -3.125 1.368 0.152"], "the products' complex": ["O 0.930 2.375 -2.370", "P 0.844 1.086 -1.518", "O 0.896 -0.034 -2.594", "O 1.815 0.974 -0.404", "O -0.125 -2.244 0.527", "Si 0.799 -1.747 1.779", "O 2.178 -1.066 1.263", "O -0.208 -0.705 2.573", "O 1.157 -2.918 2.856", "O -1.783 3.179 -0.196", "P -1.563 1.756 0.136", "O -0.804 1.622 1.496", "O -0.664 0.994 -0.958", "O -2.864 0.923 0.148", "O 0.301 4.540 -1.246", "O -2.733 -1.582 0.240", "O 1.109 -2.521 -1.854", "H 0.735 3.286 -1.899", "H 0.310 -2.407 -0.349", "H 2.029 -2.826 -1.777", "H -0.031 -0.511 3.507", "H 1.875 -3.542 2.668", "H 0.929 4.818 -0.560", "H -0.632 0.705 1.871", "H 2.094 -0.315 0.615", "H 1.000 -0.991 -2.282", "H -2.797 -0.123 0.210", "H -3.207 -1.929 1.012", "H -1.788 -1.858 0.360", "H -0.488 4.185 -0.761", "H 0.686 -3.122 -2.490"], "held point 1": ["O -0.634 2.828 -0.022", "P 0.788 3.266 -0.084", "O 1.331 4.184 0.931", "O 1.643 2.768 -1.194", "O 1.451 0.367 1.407", "Si 0.119 0.175 2.311", "O -1.251 0.645 1.534", "O 0.226 1.080 3.659", "O -0.033 -1.437 2.608", "O 0.873 -3.189 0.758", "P 0.643 -2.570 -0.686", "O 1.329 -1.218 -0.751", "O 1.358 -3.627 -1.635", "O -0.809 -2.583 -1.078", "O -1.651 1.268 -2.041", "O 0.853 0.601 -2.415", "O -2.326 -0.700 -0.483", "H -1.191 1.503 1.051", "H -2.217 1.690 -2.707", "H -1.979 -0.294 0.367", "H 1.007 1.008 4.228", "H -0.779 -1.773 3.129", "H 0.546 -2.610 1.498", "H 1.508 -0.192 0.586", "H 2.324 -3.685 -1.533", "H -1.406 1.960 -1.379", "H 1.037 -0.189 -1.755", "H -0.142 0.766 -2.415", "H 1.234 1.435 -1.986", "H -2.173 0.024 -1.174", "H -1.682 -1.503 -0.729"], "intermediate 1": ["O 0.909 3.115 -1.426", "P 1.316 1.721 -1.148", "O 1.412 0.723 -2.238", "O 1.850 1.367 0.202", "O 1.183 -1.849 -1.482", "Si 1.718 -2.203 0.025", "O 0.478 -2.140 1.124", "O 2.234 -3.742 -0.046", "O 2.904 -1.184 0.480", "O -1.792 2.480 1.387", "P -1.403 1.022 1.068", "O -0.085 0.638 1.859", "O -0.980 0.999 -0.464", "O -2.491 0.067 1.410", "O -0.304 4.373 0.674", "O -2.094 -2.297 0.560", "O -1.459 -1.245 -1.718", "H 0.177 4.031 -0.120", "H 1.377 -0.937 -1.825", "H -0.545 -1.608 -1.818", "H 2.370 -4.238 0.776", "H 2.685 -0.224 0.439", "H -1.170 3.272 1.088", "H 0.741 0.985 1.419", "H 0.364 -1.289 1.595", "H -1.197 0.150 -0.984", "H -2.342 -1.393 0.992", "H -1.128 -2.427 0.824", "H -2.024 -2.049 -0.419", "H -0.824 5.130 0.361", "H -1.878 -1.251 -2.593"], "held point 2": ["O 1.330 3.232 -1.435", "P 1.704 1.834 -1.139", "O 1.836 0.815 -2.206", "O 1.941 1.425 0.275", "O 1.022 -1.656 -1.339", "Si 1.678 -2.280 0.023", "O 0.379 -2.742 0.934", "O 2.516 -3.660 -0.211", "O 2.657 -1.200 0.741", "O -1.840 2.579 1.599", "P -1.571 1.112 1.159", "O -0.168 0.649 1.709", "O -1.476 1.187 -0.409", "O -2.603 0.167 1.674", "O -0.339 4.382 0.562", "O -2.165 -2.156 0.663", "O -1.602 -1.141 -1.639", "H 0.244 4.031 -0.147", "H 1.401 -0.823 -1.714", "H -0.653 -1.421 -1.687", "H 3.426 -3.611 -0.541", "H 2.462 -0.241 0.636", "H -1.239 3.302 1.175", "H 0.631 1.014 1.244", "H 0.528 -3.379 1.651", "H -1.529 0.318 -0.915", "H -2.381 -1.282 1.162", "H -1.204 -2.394 0.869", "H -2.122 -1.877 -0.312", "H -0.870 5.074 0.138", "H -1.994 -1.258 -2.518"]}, "run_times": ["search by a learned potential (OrbMol-v2) plus a model of solvation (31 atoms): 691 s on 32 vCPUs (AMD EPYC).", "convergence of saddles, with the descents to their ends, by B3LYP-D4 in C-PCM water, in PySCF, 3 runs (31 atoms): 690 to 2,554 s each on 16 vCPUs (AMD EPYC).", "relaxation of the lowest candidates by B3LYP-D4 in C-PCM water, in PySCF, 3 runs (31 atoms): 663 to 1,028 s each on 16 vCPUs (AMD EPYC, Intel Xeon).", "vibrations by B3LYP-D4 in C-PCM water, in PySCF, 6 runs (31 atoms): 938 to 2,147 s each on 32 vCPUs (AMD EPYC, Intel Xeon).", "search by a learned potential (OrbMol-v2) plus a model of solvation, 3 runs (13 to 17 atoms): 131 to 428 s each on 16 vCPUs (AMD EPYC, Intel Xeon).", "relaxation of the lowest candidates by B3LYP-D4 in C-PCM water, in PySCF (14 atoms): 173 s on 8 vCPUs (Intel Xeon).", "vibrations by B3LYP-D4 in C-PCM water, in PySCF, 3 runs (13 to 17 atoms): 188 to 212 s each on 16 vCPUs (AMD EPYC, Intel Xeon).", "relaxation of the lowest candidates by B3LYP-D4 in C-PCM water, in PySCF, 4 runs (8 to 17 atoms): 57 to 276 s each on 4 vCPUs (AMD EPYC).", "search by a learned potential (OrbMol-v2) plus a model of solvation, 2 runs (8 to 9 atoms): 161 to 208 s each on 4 vCPUs (AMD EPYC).", "vibrations by B3LYP-D4 in C-PCM water, in PySCF, 2 runs (8 to 9 atoms): 62 to 79 s each on 4 vCPUs (AMD EPYC).", "def2-TZVPD single points in PySCF, in four functionals in SMD water, and in ωB97M-V also in C-PCM and a vacuum, 6 runs (31 atoms): 1,218 to 1,343 s each on 8 vCPUs (AMD EPYC, Intel Xeon).", "def2-TZVPD single points in PySCF, in four functionals in SMD water, and in ωB97M-V also in C-PCM and a vacuum, 5 runs (8 to 17 atoms): 118 to 250 s each on 4 vCPUs (AMD EPYC, Intel Xeon)."]}